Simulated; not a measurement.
{"formula": "Ag3Br2Cl2", "space_group": "P-1", "property": "Bader charges", "method": {"name": "r²SCAN+rVV10, with Bader's analysis of the density", "program": "our DFT code", "known_error": "In our tests on over 100 crystals, our DFT code's and VASP's mean charges of an element differed by 0.01 e in the median, and by about 0.3 e at most, in perchlorates, where our DFT code's match a calculation with all the electrons."}, "notes": ["A Bader charge is not an oxidation state: in a salt it's usually smaller, and in an alloy it also counts how the atoms share the space.", "Our own script averages the atoms' charges, and gives any maximum of the density on a bond between two like atoms of a non-metal or metalloid to those atoms.", "Electrons between the atoms, as in an electride, count as an atom's unless the density has a maximum there."], "caution": "The crystal's structure or ground state is in some doubt; see the notes after the results.", "values": {"mean_charges_e": {"Ag": 0.64, "Br": -0.41, "Cl": -0.55}, "mean_basin_volumes_Å3": {"Ag": 18.3, "Br": 30.6, "Cl": 24.6}}, "structure": {"cell": {"a": 3.971, "b": 6.511, "c": 6.64, "alpha": 99.48, "beta": 94.19, "gamma": 101.14}, "sites": [["Ag", "1a", 0, 0, 0], ["Ag", "2i", 0.2582, 0.4963, 0.7479], ["Br", "2i", 0.1315, 0.2395, 0.373], ["Cl", "2i", 0.3629, 0.7458, 0.1188]], "relaxed_in": "r²SCAN+rVV10", "starting_structure": "a calculated one from the Open Quantum Materials Database"}, "ground_state": {"method": "r²SCAN+rVV10", "program": "our DFT code", "energy_above_hull_meV_per_atom": 0, "magnetic_order": "none"}, "notes_on_the_results": {"notes": ["The remaining notes are on the crystal's structure and ground state.", "By the formula's charges, there are holes on its Ag or its anions, which r²SCAN+rVV10 may spread too far. So the real crystal may have moments or a gap, as most other salts with such holes do in our calculations."]}, "run_times": {"this_property": ["Our DFT code, r²SCAN+rVV10 single point with Bader charges (7 atoms, 576 k-points): 11 s on 16 vCPUs (AMD EPYC)."]}}